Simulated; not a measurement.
{"formula": "FeI2Br", "space_group": "Imm2", "property": "magnetic ground state among collinear orders", "method": {"name": "r²SCAN+U+rVV10 (U = 2.5 eV on Fe)", "program": "dft", "known_error": "On oxides and halides with a U in our tests, it told rightly whether a magnet has a net moment or is an antiferromagnet in 158 of 184, missed measured ordered moments by 0.3 μB on average, and gave an order to 10 of 11 that really have none. Its competing phases and elements may have used any of our builds. Put on one zero, their energies agreed within 0.13 meV per atom in nine of ten, but about one magnetic run in fifty ended in another state."}, "notes": ["The moments are spins alone, and a site's is that within a sphere whose radius is about 0.4 of its atom's shortest bond.", "The values with spin–orbit coupling rest on a further run, with no atom moved and the spins started along c. All the others leave it out.", "In our tests on five chlorides and bromides, the gap in r²SCAN with a U was up to 1.5 eV too narrow."], "caution": "Some of these results are doubtful; see the notes after them.", "values": {"magnetic_order": "antiferromagnetic", "kind_of_order_is_decided_in_this_method": true, "net_moment_μB_per_formula_unit": 0.0, "site_moments_μB": {"Fe": [3.77, -3.77], "I": [0.21, -0.21], "Br": [0.16, -0.16]}, "with_spin_orbit": {"sizes_of_spin_moments_μB": {"Fe": 3.76, "I": 0.21, "Br": 0.16}}, "without_it_on_the_same_k_points": {"sizes_of_spin_moments_μB": {"Fe": 3.77, "I": 0.21, "Br": 0.16}}, "list_of_orders": [{"order": "the ground state's order (spins opposed in none of the Fe–Fe pairs at 3.83 Å, none at 6.11 Å and all at 6.90 Å)", "energy_meV_per_magnetic_atom": -10.9}, {"order": "spins opposed in none of the Fe–Fe pairs at 3.83 Å, all at 6.11 Å and half at 6.90 Å", "energy_meV_per_magnetic_atom": -10.0}, {"order": "parallel spins", "energy_meV_per_magnetic_atom": 0}, {"order": "spins opposed in all of the Fe–Fe pairs at 3.83 Å, all at 6.11 Å and half at 6.90 Å", "energy_meV_per_magnetic_atom": 6.9}]}, "structure": {"cell": {"a": 3.826, "b": 11.732, "c": 6.095}, "sites": [["Fe", "2a", 0, 0, 0], ["I", "4d", 0, 0.3416, 0.3919], ["Br", "2a", 0, 0, 0.3795]], "relaxed_in": "r²SCAN+U+rVV10 (U = 2.5 eV on Fe)", "starting_structure": "a calculated one from the Alexandria database"}, "ground_state": {"method": "r²SCAN+U+rVV10", "program": "dft", "energy_above_hull_meV_per_atom": 137}, "notes_on_the_results": {"notes": ["By their coarse meshes of k-points, the list's energies can be several meV off.", "Spins are parallel out to 6.10 Å, and opposed in all of the Fe–Fe pairs at 6.88 Å and in none at 7.20 Å. The spins form alternating (010) layers, 5.9 Å apart.", "This is the lowest state found from ten collinear starts. The list's distances and energies, per Fe, are from rougher runs with fewer k-points, on the structure relaxed from parallel spins. With the two compared states relaxed and with the full k-points, this state lies 11.2 meV per Fe below parallel spins. The list leaves out further states, from +7.0 up.", "By our own fit to the orders' energies, the couplings compete. So a non-collinear order, which this search leaves out, may be lower."]}}